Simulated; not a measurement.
{"formula": "Rb3NaW2O8", "space_group": "P-3m1", "property": "orbital make-up of the electronic states", "method": {"name": "r²SCAN, with Löwdin's projections of the states", "program": "our DFT code", "known_error": "In our tests on 61 crystals, our DFT code and VASP agreed within 0.05 eV on a centre and 1 point on a share nine times in ten, but another choice of orbitals often changes a share by 10 to 60% of itself, and typically moves a centre by 0.1 eV, or by 0.3 for an early metal's d and 0.7 for a metal's p."}, "notes": ["Our DFT code projects the states on free atoms' orbitals, made orthogonal by Löwdin's method, and our own script averages over energy, so counts and shares are approximate.", "A shell's centre is the mean energy of the middle 80% of its filled states, over all its element's atoms, and its marks are the means around their 10% and 90% points. Its count includes its share of the bonds, so a formally empty shell has one too.", "What a shell has below the lowest energy that is counted, as in the 2s bands of N, O and F, is left out, so its count can be short.", "Energies are from the valence-band top, and states are counted down to −12 eV, or −17 for Rb 4p. A shell may have gaps between its marks, so its centre is a mean and needn't be a level. Weight in a distant band can pull a mark far out, and the centre too.", "The shares of the highest filled and the lowest empty state are means over any states that are degenerate with them. Those within 0.3 eV can differ, since a flatter band nearby can outweigh that state.", "The rest of the states lies in shells that aren't named, such as most elements' outer s, or in no orbital, as between the atoms. At the lowest empty state it is so large that the named shells are a poor description. Most metals' empty p shells aren't projected on, so their neighbours' counts and shares take in part of that weight.", "These states are calculated without spin–orbit coupling, which would split Rb 4p and W 5d.", "The remaining notes are on the crystal's structure and ground state.", "In a wide-gap oxide of Ti, V, Nb, Ta, Mo or W, the gap in r²SCAN is typically 0 to 15% below the measured edge of absorption, by our tests."], "values": {"filled_shells": {"Rb 4p": {"electrons_per_atom": 6.0, "centre_eV": -8.23, "lower_mark_eV": -8.4, "upper_mark_eV": -8.0}, "W 5d": {"electrons_per_atom": 3.2, "centre_eV": -2.9, "lower_mark_eV": -3.2, "upper_mark_eV": -2.7}, "O 2p": {"electrons_per_atom": 4.9, "centre_eV": -1.37, "lower_mark_eV": -3.0, "upper_mark_eV": -0.1}}, "shares_within_0.3_eV_of_the_valence_band_top_percent": {"O 2p": 98, "the rest": 2}, "shares_within_0.3_eV_of_the_conduction_band_bottom_percent": {"W 5d": 53, "O 2p": 31, "the rest": 16}, "shares_of_the_highest_filled_state_percent": {"O 2p": 99, "the rest": 1}, "shares_of_the_lowest_empty_state_percent": {"O 2p": 1, "the rest": 99}}, "structure": {"cell": {"a": 6.148, "c": 7.902}, "sites": [["Rb", "1a", 0, 0, 0], ["Rb", "2d", "1/3", "2/3", 0.3422], ["Na", "1b", 0, 0, 0.5], ["W", "2d", "1/3", "2/3", 0.7778], ["O", "2d", "1/3", "2/3", 0.0018], ["O", "6i", 0.1771, 0.8229, 0.6958]], "relaxed_in": "r²SCAN", "starting_structure": "a calculated one from the Materials Project"}, "ground_state": {"method": "r²SCAN", "program": "our DFT code", "energy_above_hull_meV_per_atom": 1, "magnetic_order": "none"}, "notes_on_the_results": {"notes": ["The highest energy at which Rb 4p holds most of the states is −7.94 eV, and the next band begins 4.55 eV above that."]}, "run_times": {"this_property": ["Our DFT code, r²SCAN single point with density of states (14 atoms, 100 k-points, 847-point k-mesh for the density of states): 10 s on 16 vCPUs (AMD EPYC)."]}}